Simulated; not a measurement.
{"formula": "Ba3P4", "space_group": "Fdd2", "property": "large polarons", "method": {"name": "r²SCAN+rVV10, by Fröhlich's model and Feynman's solution of it, from the band masses, the Born charges and the vibrations at Γ, with the response to a field in r²SCAN", "program": "dft", "known_error": "In our tests on six simple semiconductors and halides, the electrons' coupling lay within 20% of the value that follows from measurements in five (listed by Devreese, arXiv:cond-mat/0004497) and was half of it in CuCl (whose measured phonon we took from memory), and holes, edges of d or f bands and compounds of Pb, Bi or Po weren't tested."}, "notes": ["Masses are in electron masses, at the polar phonons' energy from each band edge, and α is the Fröhlich coupling. The model leaves out short-range forces, which can trap a carrier whatever its α.", "Here k is in the reciprocal vectors of the cell that is given."], "caution": "Some of these results are doubtful; see the notes after them.", "structure": {"cell": {"a": 14.838, "b": 18.179, "c": 6.19}, "sites": [["Ba", "8a", 0, 0, 0], ["Ba", "16b", 0.0055, 0.1692, 0.4922], ["P", "16b", 0.0778, 0.4968, 0.0068], ["P", "16b", 0.097, 0.1729, 0.98]], "relaxed_in": "r²SCAN+rVV10", "starting_structure": "a measured one from the Crystallography Open Database"}, "values": {"electron_frohlich_coupling": 1.27, "electron_polaron_binding_meV": 30, "electron_polaron_mass_m_e": 0.99, "hole_frohlich_coupling": 1.31, "hole_polaron_binding_meV": 30, "hole_polaron_mass_m_e": 1.1, "mean_longitudinal_polar_phonon_meV": 23}, "ground_state": {"method": "r²SCAN+rVV10", "program": "dft", "energy_above_hull_meV_per_atom": 0, "magnetic_order": "none"}, "notes_on_the_results": {"notes": ["ε∞ is 8.53 and ε₀ is 16.3, and 1/ε∞ − 1/ε₀, as a mean over directions, is 0.0558. The longitudinal polar modes that screen most lie between 11 and 29 meV.", "Electrons, at Γ: the conductivity mass is 0.78, and α uses ⟨√m⟩² = 0.81. Summed over the polar modes, α is 1.27, and with a mean phonon of 23 meV the length √(ħ/2mω) is 14.3 Å. The polaron is bound by 29.6 meV, and its mass is 0.99. Another valley at a point near k = (0.89, 0, 0), 0.08 eV further from the gap, is left out.", "Holes, at Γ: the conductivity mass is 0.88, and α uses ⟨√m⟩² = 0.88. Summed over the polar modes, α is 1.31, and with a mean phonon of 23 meV the length √(ħ/2mω) is 13.8 Å. The polaron is bound by 30.4 meV, and its mass is 1.1.", "With so narrow a calculated gap, ε∞ and a light band's mass can be far off, and the polarons' values with them.", "The remaining notes are on the crystal's structure and ground state.", "At its size, the gap in r²SCAN+rVV10 is typically 20 to 40% too narrow, by our tests, and can be under half the real one."]}, "run_times": {"this_property": ["r²SCAN+rVV10 finite-difference Γ-point phonons with their ground state (14 atoms, 96 k-points): 2.7 min on 16 vCPUs (AMD EPYC).", "r²SCAN DFPT permittivity and Born charges with their ground state (14 atoms, 96 k-points, 96-point k-mesh for the density and further k-points of its own for the field's response): 64 s on 16 vCPUs (AMD EPYC).", "r²SCAN+rVV10 single point with band energies, 4 runs (14 atoms, 75 k-points): from 8 s (bands at 8 k-points) to 15 s (bands at 56 k-points) on 16 vCPUs (AMD EPYC), summing to 40 s.", "r²SCAN+rVV10 single point with band energies (14 atoms, 75 k-points, bands at 4 k-points): 17 s on 4 vCPUs (AMD EPYC).", "Together these used 73 vCPU-minutes."]}}